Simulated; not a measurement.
{"film": "amorphous Ga–Zn oxide (Ga:Zn = 2:1)", "defect": "an oxygen vacancy", "series": "Oxygen vacancies in amorphous Ga–Zn oxide (Ga:Zn = 2:1), from site to site", "method": "Plane-wave PAW DFT in our DFT code, at the one k-point (¼, ¼, ¼) and at the film's own fixed lattice. r²SCAN found the structures, with the middle of a smooth cutoff at 330 eV in the searches and then at 540 eV. HSE06, DD-PBE0 and HISS are single points at those structures, at 510 eV. DD-PBE0 has 1/ε∞ = 0.313 of exact exchange, by the film's calculated ε∞, and HISS is a double range-separated hybrid. An even number of electrons was relaxed without spin, and then tested for a lower magnetic state in r²SCAN, but in the hybrids only at saddles with a narrow gap. \"HSE06, relaxed\" is no single point, but has each structure converged again in HSE06. At each charge DFT relaxed starting structures about the site, and for a full shell that stayed there a learned potential proposed more. The lowest form at the site was taken, which needn't be the lowest in the cell. Where hops were searched, it then settled, step by step, into any lower minimum that it reaches with its electrons kept, either over less than 0.2 eV or, if that minimum is no hop away, by a way no higher than its lowest hop. Values are for the settled form unless they say otherwise. A vacancy lies at that O site of the perfect film which is left over when all O are matched to those by the least movement, so it can move while trapped electrons stay on some of the same metals. An ionised one often settles at another site, and its main level then includes that move. Annealing, which wasn't done, would let an ionised one find lower sites and the glass close up further about it, and so raise its levels. A formation energy has the Fermi level at the conduction edge, counts O from ½O₂ and H from ½H₂ at rest, and has Kumagai and Oba's correction for a charge's images. A level (q/q′) is the Fermi level at which those charges tie. Levels are counted from the same method's conduction edge in the perfect cell, with its atoms at rest, so a negative one is in the gap and a positive one in the band. That edge is at Γ, from a 2×2×2 mesh. Electrons that spread over more than a quarter of the atoms are the band's, and give no value. Atoms' shares and charges, lengths and harmonic wavenumbers are r²SCAN's. A free energy adds the ideal gas and three modes for each atom that comes or goes, and no other change in the film's vibrations or edges. To see whether the glass itself had relaxed, each full shell's form was undone, with any missing O put back in the best of up to 25 holes. A form one hop away wasn't, and may include such a gain. It's the end of one of the lowest few hops, and others may end lower. In, Ga and Zn count as bonded to O within 2.65, 2.35 and 2.5 Å, and to H within 2.45, 2.2 and 2.25. A bond to O is broken or made if it passes that by 0.15 Å on both sides. Coordinates are in Å from the O, the vacant site, the H or the middle of two H.", "film's_making": "The film is modelled by 8 cubic, periodic and stoichiometric cells of 168 atoms, with no surface and no hydrogen of their own. A learned potential cooled each from a melt, at 10 K/ps from 1,900 to 700 K, at no pressure. r²SCAN relaxed the cells to zero pressure, though a cube keeps a shear stress of about 1 GPa, and aged them: it put a vacancy (neutral, and +2) or a proton at each O, or a hydride beside each metal atom, relaxed, undid that and relaxed again, and kept any form that was over 0.04 eV lower with no O–O or metal–metal bond. A wider search can still find lower ones. A sputtered or ALD film isn't made so, and its structure may differ.", "known_errors": "At 34 sites r²SCAN's search was repeated with twice the effort and another seed. Of their 60 forms, 49 kept their energy within 0.05 eV. Seven came out lower, by up to 0.4 eV (about 30% of r²SCAN's gap), and four higher, by up to 0.75. Forms in five compositions were relaxed again in cells eight times as large, in r²SCAN at the lower cutoff and with no new search. Some bare vacancies then gave their electrons to the band, and fell by 0.4 to 1.5 eV (30% of r²SCAN's gap or more), so the small cell can hold forms that a film wouldn't. They were all three neutral ones whose filled level lay within 0.3 eV of the conduction edge, three of 13 from there to 0.7, and seven of nine at +1 within 0.6, but none of 13 deeper forms. With electrons kept at the defect, 39 levels moved by 0.05 eV (root mean square; 4% of that gap), and 81 formation energies by 0.06, but 20 others, in which more than five atoms move over 0.5 Å, by 0.18 (15%). At the same structures, 16 r²SCAN levels differed in VASP by 0.04 eV, and 40 formation energies by 0.07 (root mean squares; 3 and 5% of the gap). From each method's conduction edge, 29 levels lay on average 0.57 eV higher in r²SCAN than in the RPA with G₀W₀'s edge, and 0.40 higher in HSE06 (19 and 14% of G₀W₀'s gap). DD-PBE0's and HISS's differed from the RPA's by 2 and 5% of it (root mean squares), though their gaps are 17% wider. Where the ionised vacancy barely stays at its site, how far it settles depends on the search. ", "lab_check": "We found no measured thermodynamic level or formation energy of this defect in an amorphous film, so those and their trends with composition are unchecked. In crystalline ZnO, each method makes the vacancy deep, with no stable +1 charge, as is observed. Its filled level's depth there was 32% (1.0 eV) less than its absorption peak's energy in HSE06, which misses our bar of 0.8 eV, and 9 to 11% less in DD-PBE0 and HISS. With no bar set, 53 neutral vacancies' filled levels in amorphous InGaZnO₄ were compared with the mean optical depths of states in two sorts of transistor, which were put down to vacancies only by comparison with DFT. On average HSE06's were 17 and 31% too shallow, DD-PBE0's 36 and 13% too deep, and HISS's within 15%. HSE06's gap of amorphous InGaZnO₄ is 21% under measured ones, and DD-PBE0's and HISS's are 8 to 9% over.", "cell": {"atoms": "Ga48 Zn24 O96", "side_Å": 12.79, "film's_density_g/cm³": 5.08}, "site": "cell 5, site 152 (Ga2Zn), an O that was chosen at random, apart from its cell's others", "that_O_in_the_perfect_film": {"its_metals_(and_how_many_O_each_has)": "Ga at 1.81 Å (4 O), Ga at 1.81 Å (4 O), Zn at 1.94 Å (4 O)", "Bader_charge_e": -1.32, "electron's_potential_energy_over_the_mean_at_O_eV": -0.08, "atoms_within_3.5_Å_xyz": "O 0.00 0.00 0.00; Ga 0.71 -0.51 1.59; Ga 0.84 0.69 -1.46; Zn -1.77 0.64 0.47; O 2.60 0.60 -1.03; O -0.63 -1.63 2.26; O 0.57 2.49 -1.54; O -1.43 1.51 2.18; O 0.15 -0.02 -3.02; O -2.91 -1.02 0.18; O 1.08 0.70 2.93; O 1.98 -1.78 1.77; O -2.38 2.03 -0.78; Zn 0.44 2.44 2.31"}, "cell's_gap_eV": {"r²SCAN": 2.04, "HSE06": 3.27, "DD-PBE0": 4.62, "HISS": 4.23, "HSE06, relaxed": 3.29}, "calculated_static_permittivity_in_the_correction": 10.4, "charges": [{"charge": "+2", "starting_structures": "28, of which 6 went to another place or bonding", "has_settled_at_another_O_site": {"its_metals_(and_how_many_O_each_has)": "Zn at 1.86 Å (4 O), Ga at 1.89 Å (5 O), Ga at 1.92 Å (5 O)", "Bader_charge_e": -1.3, "electron's_potential_energy_over_the_mean_at_O_eV": 0.2}, "from_the_chosen_site_Å": 5.03, "film's_change": {"furthest_move": "O by 2.78 Å", "move_over_0.5_Å": "8 O, 2 Ga and 2 Zn", "bonds_broken": "7 Ga–O and 5 Zn–O", "bonds_made": "7 Ga–O and 3 Zn–O"}, "atoms_within_3.5_Å_xyz": "Zn 0.76 0.11 1.50; O 1.93 -0.15 -0.09; O -0.31 1.57 -1.26; Ga 1.40 0.99 -1.34; O -0.53 1.59 1.72; Ga -1.37 2.15 0.15; O -0.21 -1.49 2.07; O -2.26 -0.66 -1.55; O 0.12 -2.68 -1.11; Ga -1.67 -2.37 -1.01; Zn -1.48 0.67 -2.69; Ga -2.05 -1.68 1.96; O 1.78 0.11 -2.91; O 2.51 0.22 2.37", "formation_energy_eV": {"r²SCAN": 3.05, "HSE06": 3.4, "DD-PBE0": 4.54, "HISS": 4.23, "HSE06, relaxed": 3.44}, "of_which_the_images'_correction_in_r²SCAN_eV": 0.42, "formation_energy_at_the_chosen_site,_before_it_settles_eV": {"r²SCAN": 3.77, "HSE06": 4.15, "DD-PBE0": 5.34, "HISS": 5.14, "HSE06, relaxed": 4.18}}, {"charge": "+1", "starting_structures": "4, of which 1 gave electrons to the conduction band", "film's_change": {"furthest_move": "Zn by 0.48 Å", "bonds_made": "1 Zn–O"}, "trapped_electrons'_Kohn–Sham_level_eV": {"r²SCAN": -1.99, "HSE06": -2.79, "DD-PBE0": -4.03, "HISS": -3.54, "HSE06, relaxed": -2.64}, "formation_energy_eV": {"r²SCAN": 5.56, "HSE06": 5.83, "DD-PBE0": 6.59, "HISS": 6.82, "HSE06, relaxed": 5.83}, "of_which_the_images'_correction_in_r²SCAN_eV": 0.14}, {"charge": "0", "starting_structures": "28, of which 6 gave electrons to the conduction band", "film's_change": {"furthest_move": "Zn by 0.76 Å", "move_over_0.5_Å": "2 Zn and 1 O", "bonds_broken": "3 Zn–O", "bonds_made": "3 Zn–O"}, "atoms_within_3.5_Å_xyz": "Ga 0.69 0.62 -1.19; Ga 0.62 -0.38 1.39; Zn -1.46 0.49 0.33; O 2.51 0.55 -0.95; O -0.69 -1.54 2.17; O 0.56 2.44 -1.41; O 0.12 -0.04 -2.88; O -2.82 -1.04 0.14; O 1.88 -1.68 1.65; O 0.97 0.83 2.77; O -2.30 1.91 -0.73; O -1.89 1.43 2.03", "trapped_electrons'_Kohn–Sham_level_eV": {"HSE06": -3.04, "DD-PBE0": -4.28, "HISS": -3.8, "HSE06, relaxed": -2.98}, "formation_energy_eV": {"r²SCAN": 3.72, "HSE06": 3.63, "DD-PBE0": 3.8, "HISS": 4.14, "HSE06, relaxed": 3.62}}], "level_(+2/0)_from_the_conduction_edge_eV": {"r²SCAN": 0.34, "HSE06": 0.11, "DD-PBE0": -0.37, "HISS": -0.04, "HSE06, relaxed": 0.09}, "stable_charge_at_the_conduction_edge,_before_any_hop": {"r²SCAN": "+2", "HSE06": "+2", "DD-PBE0": "0", "HISS": "0", "HSE06, relaxed": "+2"}, "those_methods_agree_on_it": false, "levels_with_every_charge_at_the_chosen_site_eV": {"(+2/0)": {"r²SCAN": -0.03, "HSE06": -0.26, "DD-PBE0": -0.77, "HISS": -0.5, "HSE06, relaxed": -0.28}, "(+2/+1)": {"r²SCAN": 1.78, "HSE06": 1.68, "DD-PBE0": 1.25, "HISS": 1.68, "HSE06, relaxed": 1.65}, "(+1/0)": {"r²SCAN": -1.84, "HSE06": -2.2, "DD-PBE0": -2.79, "HISS": -2.68, "HSE06, relaxed": -2.21}}, "correlation_energy_U_there,_the_second_electron's_level_less_the_first's_eV": {"r²SCAN": -3.62, "HSE06": -3.88, "DD-PBE0": -4.03, "HISS": -4.36, "HSE06, relaxed": -3.87}, "repeats": [{"method": "r²SCAN in VASP 6.6.1, with its usual PAW potentials (In_d, Ga_d, Zn, O and H), at 600 eV and at the same k-point and structures. Where a filled level lies within 0.5 eV of the conduction edge, the lower of a singlet and a triplet is taken. A charged cell's PBEsol start warns of BRMIX, as it begins from neutral atoms. The gases, the alignment, the gap and the edge are VASP's own, the last two from a run at Γ alone.", "cell's_gap_eV": 2.0, "formation_energy_by_charge_eV": {"+2": 3.14, "0": 3.68}, "level_(+2/0)_from_the_conduction_edge_eV": 0.27}], "notes": ["At charge +2, the film doesn't go back once the defect is undone, but in r²SCAN stays 0.12 eV over where it began.", "At charge +1, the program warns of unconfirmed_state in r²SCAN."], "note_on_the_runs": "A run of rough relaxations has up to four, with the time of all and the steps of the longest.", "run_times": ["rough r²SCAN relaxations of a search, in our DFT code, 38 runs (167 to 168 atoms): 62 to 2,039 s each on 4 vCPUs (AMD EPYC, Intel Xeon).", "relaxations with a learned potential, and not DFT, 2 runs (167 atoms): 5 to 6 s each on one shared H100.", "rough r²SCAN relaxations of a search, in our DFT code, 5 runs (167 to 168 atoms): 8 to 24 s each on one H100.", "r²SCAN relaxation and single point, in our DFT code, 3 runs (167 to 168 atoms): 228 to 351 s each on 8 vCPUs (AMD EPYC, AMD EPYC 9755, Intel Xeon).", "single points in HSE06, DD-PBE0, HISS, with the search for lower states, in our DFT code, 5 runs (167 to 168 atoms): 37 to 187 s each on one H100.", "HSE06 relaxation and single point, in our DFT code, 5 runs (167 to 168 atoms): 19 to 54 s each on one H100.", "r²SCAN relaxation and single point, in our DFT code, 4 runs (167 to 168 atoms): 13 to 23 s each on one H100.", "the molecule O₂ in each method, in our DFT code (2 atoms): 43 s on one H200.", "r²SCAN force constants by finite differences, in our DFT code (168 atoms): 368 s on 8 vCPUs (AMD EPYC).", "single points in r²SCAN, HSE06, DD-PBE0, HISS, with the search for lower states, in our DFT code (168 atoms): 124 s on one H100.", "single points in HSE06, with the search for lower states, in our DFT code (168 atoms): 37 s on one H100."]}